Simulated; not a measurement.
{"formula": "Sr3ZnPtO6", "space_group": "R-3c", "property": "point defect", "of": {"defect": "Pm on Sr's site"}, "method": {"name": "r²SCAN supercell at one k-point, searched from several starting structures in PBEsol, corrected for its size, and set against HSE06's band edges, with the 4f electrons of Pm held in the core, as many as Pm³⁺ has", "program": "VASP 6.6.1, with our DFT code for the band edges and the permittivity, and pydefect 0.10.1 for the correction", "known_error": "This sort of defect wasn't checked systematically, but donors' levels deeper than 0.1 eV were 0.4 eV from measured ones on average, and anion vacancies' 0.6 eV; any level at which the 4f shell of Pm gains or loses an electron is missing, and so is any charge that needs one; formation energies were 0.5 eV off for Schottky and Frenkel pairs, nearly all in halides, and a like calculation of neutral oxygen vacancies was 0.8 eV off."}, "notes": ["Charges from +1 to −1 were calculated, in a supercell of 66 atoms whose images lie 9.6 Å apart. There, at one mean-value k-point, away from Γ, VASP relaxed twelve defect structures with PBEsol, and then, with r²SCAN, the best at each charge that the defect held. A relaxation stops, often at its first step in the second functional, once it is predicted to gain under 4 meV more in the first or 8 meV in the second, and that gain is counted. One that runs out of steps may have up to 50 meV left. The size correction (after Kumagai and Oba) uses a static permittivity of 12.9 to 13.5 by axis.", "The band edges are HSE06's, by our DFT code, 4.4 eV apart. Aligned by the mean electrostatic potential, HSE06's valence-band top lies 0.88 eV below r²SCAN's, and its conduction-band bottom 0.47 eV above r²SCAN's, whose gap is 3.04 eV with the supercell's settings. These values leave out spin–orbit coupling, which narrows the ground state's gap by 0.07 eV. Unless it is said below, a deep level stays put while those edges move, so its depth changes by that edge's shift.", "Only the nearest neighbours are listed, so longer bonds may be left out.", "The remaining notes are on the crystal's structure and ground state.", "In our tests on compounds of Rh, Ir, Pd, Pt or Au with oxygen or a halogen, the gap in r²SCAN was typically 30 to 50% narrower than HSE06's, which may itself be too wide."], "caution": "Some of these results are doubtful; see the notes after them.", "structure": {"cell": {"a": 9.602, "c": 11.245}, "sites": [["Sr", "18e", 0.3644, 0, 0.25], ["Zn", "6a", 0, 0, 0.25], ["Pt", "6b", 0, 0, 0], ["O", "36f", 0.0202, 0.1727, 0.3861]], "relaxed_in": "r²SCAN", "starting_structure": "a measured one from the Crystallography Open Database"}, "values": {"stable_charges": null, "transition_levels": null, "formation_energy_with_fermi_level_at_valence_band_top_eV": null, "formation_energy_with_fermi_level_in_mid_gap_eV": null}, "ground_state": {"method": "r²SCAN", "program": "our DFT code", "energy_above_hull_meV_per_atom": 0, "magnetic_order": "none"}, "notes_on_the_results": {"notes": ["The defect's levels aren't settled, since at a charge of −1 a run didn't finish or didn't settle.", "The study goes on without counting those runs of the defect, so none of the numbers below is settled. As the Fermi level rises through the gap, the defect's charge goes from +1 to 0, then −1. (+1/0) lies 2.81 eV above the valence-band top and 1.59 eV below the conduction-band bottom: its electron traps itself on a single Pt (one with 6 O neighbours). That comes from the closed shell's own orbital, counted from the band edge, which avoids the self-interaction that spreads such a carrier. This level moves with that edge, so HSE06's shift is no part of its depth. (0/−1) isn't settled: it comes out 3.33 eV above the valence-band top and 1.07 eV below the conduction-band bottom, but would move towards the trapped electron's level by as much as that one is too deep. The crossing (+1/−1) doesn't depend on that, and lies 3.07 eV above the valence-band top. A missing state could only deepen the donor level.", "At a charge of +1, it has 8 O at 2.37 to 2.63 Å, where Sr had 8 O at 2.47 to 2.71 Å. At a charge of −1, it has 7 O at 2.17 to 2.63 Å, where Sr had 8 O at 2.47 to 2.71 Å (of which 1 O is now 3.04 Å away), and one O atom has moved 1.9 Å off its site. At a charge of 0 the defect has the trapped electron. 51% of its orbital is on one Pt, with 35% in all on two O nearby. The Pt's 6 bonds to O, of 2.03 Å, lengthen by between 0.01 and 0.23 Å.", "Formation energy, not settled: 0.98 eV with the Fermi level in mid-gap (−1.22 eV at the valence-band top and 0.52 eV at the conduction-band bottom), under the conditions of growth that favour the defect most, with chemical potentials, counted from the elements at 0 K, of −7.12 eV for Pm and −4.85 eV for Sr, in equilibrium with elemental Pt, solid ZnO from the Materials Project, solid Pm₂O₃ from the Materials Project and solid Pm₂ZnPtO₆ (structure by analogy). Where the energy is below zero, the defect would form until it had moved the Fermi level.", "At a charge of 0 the defect can capture a hole from the valence-band top, which frees 2.81 eV. Its luminescence isn't settled, since its levels aren't, so these numbers are only for information. The atoms then move, by 2.8 amu^½ Å in mass-weighted distance, and give 1.38 eV to phonons, so the emission peaks at 1.43 eV. Of that relaxation, 0.32 eV is the correction for the cell's size, mostly for the ions' polarisation beyond it. The motion and its forces are only those within the cell. By the forces that set off that motion, the phonons' mean energy is 54 meV, and so the Huang–Rhys factor is 26. That makes the band 0.64 eV wide at half its height in the cold, and 0.73 eV at 300 K. The two states' parabolas cross 0.37 eV up, which is the classical barrier to capture without light. Any error in HSE06's gap passes into these energies.", "At a charge of −1 at least one starting structure didn't settle, or rearranged the whole cell, and is left out. The 4f electrons of Pm are held in the core, so any band edge, level or trapping that they would bring is left out."]}, "run_times": {"this_property": ["Our DFT code, r²SCAN single point (22 atoms, 32 k-points): 11 s on 4 vCPUs (Intel Xeon).", "Our DFT code, HSE06 single point with band energies (22 atoms, 3×3×3 k-mesh, bands at 2 k-points): 35 s on 16 vCPUs (AMD EPYC).", "Our DFT code, r²SCAN single point with band energies (22 atoms, 80 k-points, bands at 4 k-points): 19 s on 4 vCPUs (Intel Xeon).", "Our DFT code, r²SCAN DFPT Γ-point phonons, permittivity and Born charges with their ground state (22 atoms, 32 k-points, further k-points of its own for the field's response): 57 s on 16 vCPUs (Intel Xeon).", "pydefect, finite-size charge corrections, 16 runs: 1 to 3 s each on 4 vCPUs (AMD EPYC), summing to 36 s.", "Its runs, timed or not, include those on the perfect crystal, and any on an element, but not those behind its hull of competing phases."]}}